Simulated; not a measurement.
{"formula": "Zr3Ru2Cu", "space_group": "P4/mmm", "property": "optical response and colour of a metal", "method": {"name": "r²SCAN", "program": "dft", "known_error": "In our tests on 21 metals, its reflectance near 633 nm missed the measured one by 4 percentage points in the median, but by 19 to 28 in copper, TiN and AuAl₂, and in an earlier test by 38 in VN."}, "notes": ["The spectrum is that of independent particles, without local fields or spin–orbit coupling. The free electrons' damping isn't calculated, but taken as 0.1 eV. The transitions between bands are smeared by 0.1 eV, and their lifetimes, which would smooth peaks and dips, are left out.", "A reflectance is a flat surface's at normal incidence, and the colour is that of its mirror reflection in daylight. They and ε are means over polarisations. The film is free-standing and has that mean ε, and the sunlight is AM1.5G. The sphere is far smaller than the wavelength, and a value for a range is a mean over photon energy. The dip is the lowest clear local minimum from 390 to 750 nm, and its place is only rough.", "The lowest plasmon is taken as the first energy at which ε₁ rises through zero with an ε₂ under 2, or under 5 if that zero is sharp. The strongest peak of energy loss can lie far higher. Over 8 eV ε₁ often grazes zero, so the plasmon can be many eV wide, and another zero could have counted. Its energy hasn't been tested against measurement."], "values": {"unscreened_plasma_energy_of_free_electrons_eV": 4.03, "least_unscreened_plasma_energy_over_polarisations_eV": 2.97, "polarisation_of_plasmon_and_onset": "across c", "lowest_plasmon_eV": 12.53, "interband_onset_eV": null, "reflectance_percent": {"450 nm": 45, "550 nm": 52, "633 nm": 56, "650 nm": 57}, "permittivity_at_633_nm": {"ε1": -0.84, "ε2": 22}, "dip_in_reflectance": {"wavelength_nm": 410, "reflectance_percent": 42}, "interband_ε2": {"0.5 eV": 48, "0.75 eV": 36, "1 eV": 33, "1.25 eV": 33, "1.5 eV": 34, "2 eV": 21, "3 eV": 13, "5 eV": 14}, "plasmonic_quality_−ε1/ε2_at_633_nm": 0.04, "colour_CIELAB": {"L*": 77, "a*": 0, "b*": 7, "C*": 7}, "sunlight_absorbed_by_an_opaque_piece_percent": 43, "daylight_through_a_10_nm_film_percent": 23, "width_of_hyperbolic_range_eV": 0.0, "absorption_of_a_small_sphere_in_water_um2_per_um3": {"400 to 700 nm": 14, "700 to 1350 nm": 4.3}, "mean_interband_ε2_from_800_to_2500_nm": 35}, "structure": {"cell": {"a": 3.244, "c": 9.87}, "sites": [["Zr", "1a", 0, 0, 0], ["Zr", "2g", 0, 0, 0.3319], ["Ru", "2h", 0.5, 0.5, 0.1668], ["Cu", "1d", 0.5, 0.5, 0.5]], "relaxed_in": "r²SCAN", "starting_structure": "a calculated one from the Alexandria database"}, "ground_state": {"method": "r²SCAN", "program": "dft", "energy_above_hull_meV_per_atom": 26, "magnetic_order": "none"}, "notes_on_the_results": {"notes": ["The free electrons' plasma energy is 4.03 eV (4.5 across c and 3.0 along c). The plasmon is given for light polarised across c, where the crystal conducts best. That polarisation's ε₁ first rises through zero at 1.05 eV, but with an ε₂ of 29 that is too damped to count as a plasmon. The lowest zero that is sharp, or has little loss, is the plasmon at 12.53 eV.", "Up to 8 eV, the mean ε₂ of the transitions between bands has a local peak of 20 at 4.0 eV. For light polarised across c, the ε₂ of the transitions between bands is already over 1 at 0.3 eV, the lowest energy that is looked at, so no onset is given. A clear window, in which it stays under 1 just above the plasmon, is looked for only where the plasmon lies under 5 eV.", "At 633 nm, by axis, ε is 0.36 + 22i across c and −3.2 + 22i along c. Depending on the polarisation, it reflects 55% across c and 58% along c, a contrast of 3 points.", "Between 0.5 and 5 eV, a small sphere of it in water absorbs with its most prominent peak at 2.88 eV, where its cross-section for each volume is 18 μm² per μm³ and ε is 2.6 + 15i for the polarisation that absorbs most. By 5 eV that cross-section has risen further, to 39. The sphere's plasmon needs ε₁ near −3.5 and a small ε₂.", "From 0.41 eV to 1.05 eV, ε₁ is negative for one polarisation and positive for another, and that is the widest of several such stretches. But to count as hyperbolic it has to be larger in size than ε₂ in both, and no such range is 0.05 eV wide. Within that stretch it comes nearest at 0.60 eV, where ε is −44 + 42i across c and 25 + 52i along c."]}, "run_times": {"this_property": ["r²SCAN single point with independent-particle optics (6 atoms, 588 k-points, 147-point k-mesh for the optics, 101 bands, k·p interpolation between the k-points): 56 s on 4 vCPUs (AMD EPYC)."]}}